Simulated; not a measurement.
{"formula": "Ag2AuSn4", "space_group": "C2/m", "property": "optical response and colour of a metal", "method": {"name": "r²SCAN", "program": "dft", "known_error": "In our tests on 21 metals, its reflectance near 633 nm missed the measured one by 4 percentage points in the median, but by 19 to 28 in copper, TiN and AuAl₂, and in an earlier test by 38 in VN."}, "notes": ["The spectrum is that of independent particles, without local fields or spin–orbit coupling. The free electrons' damping isn't calculated, but taken as 0.1 eV. The transitions between bands are smeared by 0.1 eV, and their lifetimes, which would smooth peaks and dips, are left out.", "A reflectance is a flat surface's at normal incidence, and the colour is that of its mirror reflection in daylight. They and ε are means over polarisations. The film is free-standing and has that mean ε, and the sunlight is AM1.5G. The sphere is far smaller than the wavelength, and a value for a range is a mean over photon energy.", "r²SCAN puts the filled d bands of Ag too high, so any transitions from them begin too low, in a true metal by some tenths of an eV.", "The lowest plasmon is taken as the first energy at which ε₁ rises through zero with an ε₂ under 2, or under 5 if that zero is sharp. The strongest peak of energy loss can lie far higher. Over 8 eV ε₁ often grazes zero, so the plasmon can be many eV wide, and another zero could have counted. Its energy hasn't been tested against measurement.", "The remaining notes are on the crystal's structure and ground state.", "r²SCAN puts grey tin, the reference for Sn, about 0.1 eV per atom too far below white tin, the metal (against the real difference in Mehl et al., arXiv:2010.07168). So a metal's formation energy can be about 0.1 eV too high for each Sn atom, as our fit to measured intermetallics also finds, with a wide scatter. That changes its energy above the hull only where elemental Sn is a competing phase."], "structure": {"cell": {"a": 13.224, "b": 4.442, "c": 5.832, "beta": 106.69}, "sites": [["Ag", "4i", 0.2178, 0, 0.343], ["Au", "2a", 0, 0, 0], ["Sn", "4i", 0.1769, 0, 0.8273], ["Sn", "4i", 0.4422, 0, 0.6854]], "relaxed_in": "r²SCAN", "starting_structure": "a calculated one from the Alexandria database"}, "values": {"unscreened_plasma_energy_of_free_electrons_eV": 6.36, "least_unscreened_plasma_energy_over_polarisations_eV": 5.91, "polarisation_of_plasmon_and_onset": "in the direction in which the crystal conducts best", "lowest_plasmon_eV": 11.98, "interband_onset_eV": null, "reflectance_percent": {"450 nm": 73, "550 nm": 75, "633 nm": 76, "650 nm": 77}, "permittivity_at_633_nm": {"ε1": -22, "ε2": 21}, "interband_ε2": {"0.5 eV": 106, "0.75 eV": 79, "1 eV": 61, "1.25 eV": 46, "1.5 eV": 34, "2 eV": 20, "3 eV": 8.6, "5 eV": 4.2}, "plasmonic_quality_−ε1/ε2_at_633_nm": 1.0, "colour_CIELAB": {"L*": 89, "a*": 0, "b*": 1, "C*": 1}, "sunlight_absorbed_by_an_opaque_piece_percent": 23, "daylight_through_a_10_nm_film_percent": 19, "width_of_hyperbolic_range_eV": 0.0, "absorption_of_a_small_sphere_in_water_um2_per_um3": {"400 to 700 nm": 12, "700 to 1350 nm": 2.5}, "mean_interband_ε2_from_800_to_2500_nm": 63}, "ground_state": {"method": "r²SCAN", "program": "dft", "energy_above_hull_meV_per_atom": 71, "magnetic_order": "none"}, "notes_on_the_results": {"notes": ["The free electrons' plasma energy is 6.36 eV (6.8 at 17° from c, 6.3 along b and 5.9 at 34° from a). The plasmon is given for light polarised in the direction in which the crystal conducts best. With the transitions between bands, the lowest plasmon lies at 11.98 eV, where that polarisation's ε₁ rises through zero and ε₂, with the free electrons' part, is 0.76.", "For light polarised in the direction in which the crystal conducts best, the ε₂ of the transitions between bands is already over 1 at 0.3 eV, the lowest energy that is looked at, so no onset is given. A clear window, in which it stays under 1 just above the plasmon, is looked for only where the plasmon lies under 5 eV.", "At 633 nm, depending on the polarisation, the reflectance runs from 73 to 80%, a contrast of 7 points.", "The absorption of a small sphere of it in water has no strong, clear peak between 0.5 and 5 eV, but rises to 123 μm² per μm³ by 5 eV. The sphere's plasmon needs ε₁ near −3.5 and a small ε₂."]}, "run_times": {"this_property": ["r²SCAN single point with independent-particle optics (7 atoms, 400 k-points, 200-point k-mesh for the optics, 105 bands, k·p interpolation between the k-points): 2.1 min on 4 vCPUs (AMD EPYC)."]}}